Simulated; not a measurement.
{"formula": "Ca2IrPt3Al4", "space_group": "P-4m2", "property": "relaxed structure and formation energy", "method": {"name": "r²SCAN", "program": "our DFT code", "known_error": "On alloys and other crystals with few anions or none in our tests, it missed measured formation enthalpies by 0.05 eV per atom and volumes by 1.5% on average. Its competing phases and elements may have used any of our builds. Put on one zero, their energies agreed within 0.13 meV per atom in nine of ten, but about one magnetic run in fifty ended in another state."}, "notes": ["A learned potential took the relaxation's first steps, and DFT finished it. No distortion of lower symmetry was looked for, except any that an order of spins or orbitals brings, so the crystal may be unstable against one.", "The values with spin–orbit coupling rest on a further run, with no atom moved. All the others leave it out. In our tests on six compounds, our DFT code and VASP differed by 0.01 eV per atom on average in the coupling's effect on the formation energy.", "The hull is built from a list of measured and predicted phases of these elements, in the same method. Most of those were relaxed by a learned potential and then loosely by DFT, which in a few left the potential's cell as it was.", "In our tests the cohesive energies of 22 transition metals missed by 0.4 eV per atom on average, and a compound carries its elements' errors in proportion.", "The states at the Fermi level are averaged over about 0.1 eV.", "A label such as Pt1 counts that element's sites, in the structure's order.", "The formation energy is relative to fcc Ca, fcc Ir, fcc Pt and fcc Al.", "Our list of phases has no other structure of this formula, so none was compared."], "structure": {"cell": {"a": 4.232, "c": 10.285}, "sites": [["Ca", "2g", 0, 0.5, 0.2408], ["Ir", "1a", 0, 0, 0], ["Pt", "1b", 0.5, 0.5, 0], ["Pt", "2g", 0, 0.5, 0.6334], ["Al", "1c", 0.5, 0.5, 0.5], ["Al", "1d", 0, 0, 0.5], ["Al", "2g", 0, 0.5, 0.8756]], "relaxed_in": "r²SCAN", "before_relaxation": {"source": "a calculated one from the Alexandria database", "space_group": "P-4m2", "cell": {"a": 4.261, "c": 10.331}, "sites": [["Ca", "2g", 0, 0.5, 0.2415], ["Ir", "1a", 0, 0, 0], ["Pt", "1b", 0.5, 0.5, 0], ["Pt", "2g", 0, 0.5, 0.6333], ["Al", "1c", 0.5, 0.5, 0.5], ["Al", "1d", 0, 0, 0.5], ["Al", "2g", 0, 0.5, 0.8747]]}}, "values": {"formation_energy_eV_per_atom": -1.061, "energy_above_hull_meV_per_atom": 10, "cohesive_energy_eV_per_atom": 5.33, "band_gap_eV": 0.0, "states_at_fermi_level_per_eV_per_atom": 0.35, "unenhanced_sommerfeld_coefficient_mJ_per_K2_per_mol_of_atoms": 0.82, "density_g_per_cm3": 8.71, "volume_Å3_per_atom": 18.42, "magnetic_order": "none", "formation_energy_with_spin_orbit_eV_per_atom": -1.042, "band_gap_with_spin_orbit_eV": 0.0, "states_at_fermi_level_with_spin_orbit_per_eV_per_atom": 0.35, "dimensions_of_bonding": 3, "is_polar": false, "nearest_neighbours_Å": {"Ir–Al": 2.47, "Pt–Al": 2.47, "Ca–Al": 3.22}, "neighbours": {"Ca": "8 Al (4 at 3.22 and 4 at 3.40 Å), 2 Ir at 3.26 Å and 6 Pt at 3.26 Å", "Ir": "4 Al at 2.47 Å, 4 Pt at 2.99 Å and 4 Ca at 3.26 Å [distorted cuboctahedron]", "Pt1": "4 Al at 2.47 Å, 4 Ir at 2.99 Å and 4 Ca at 3.26 Å [distorted cuboctahedron]", "Pt2": "5 Al (1 at 2.49 and 4 at 2.52 Å) and 4 Ca at 3.26 Å", "Al1 and Al2": "4 Pt at 2.52 Å, 4 Al at 2.99 Å and 4 Ca at 3.40 Å [distorted cuboctahedron]", "Al3": "2 Ir at 2.47 Å, 3 Pt (2 at 2.47 and 1 at 2.49 Å) and 4 Ca at 3.22 Å"}, "lowest_mixture_of_other_formulas": [{"formula": "CaPt2Al2", "space_group": "I4/mmm", "share_of_atoms": 0.5, "formation_energy_eV_per_atom": -1.108, "structure_is_from": "OQMD"}, {"formula": "CaPtAl", "space_group": "Pnma", "share_of_atoms": 0.3, "formation_energy_eV_per_atom": -1.034, "structure_is_from": "the Materials Project"}, {"formula": "IrAl", "space_group": "Pm-3m", "share_of_atoms": 0.2, "formation_energy_eV_per_atom": -1.037, "structure_is_from": "the Materials Project"}], "energy_above_that_mixture_meV_per_atom": 10}, "notes_on_the_results": {"notes": ["No lower state came from starting with parallel spins."]}, "run_times": {"relaxation_and_ground_state": ["The learned potential PET-MAD, first guess at the structure, which DFT may not use (10 atoms): 18 s on 4 vCPUs (AMD EPYC).", "Our DFT code, r²SCAN single point, 5 runs (10 atoms): from 11 s (196 k-points, light settings) to 24 s (486 k-points) on 4 vCPUs (AMD EPYC), summing to 89 s.", "Our DFT code, r²SCAN relaxation (10 atoms, 196 k-points, 5 steps): 23 s on 4 vCPUs (AMD EPYC).", "Our DFT code, r²SCAN relaxation (10 atoms, 486 k-points, 5 steps): 15 s on 16 vCPUs (AMD EPYC).", "Our DFT code, r²SCAN single point with band energies (10 atoms, 256 k-points, bands at 126 k-points): 16 s on 16 vCPUs (AMD EPYC).", "Our DFT code, r²SCAN single point with density of states (10 atoms, 147 k-points, 1,176-point k-mesh for the density of states): 22 s on 4 vCPUs (AMD EPYC).", "Our DFT code, r²SCAN+SOC single point with density of states (10 atoms, 147 k-points, 1,176-point k-mesh for the density of states): 29 s on 16 vCPUs (AMD EPYC).", "Together these used 26 vCPU-minutes."]}}